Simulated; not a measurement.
{"series": "A free film of a compound in the phase monoclinic (P2₁/c) with (110) faces, 8 layers of cations thick, in a 1×2 cell, at its crystal's own lattice, bare", "what_changes": "the compound", "about": "These values are gathered from the members' own records, and the series may have further members that aren't given here. A pair of members is compared in the methods that have both. The methods disagree on it if two put it in opposite orders, each by more than any stated margin, and it's otherwise too close to tell if one is within that margin. Signs are counted likewise. A percentage is null where the mean size is within the margin. Agreement between methods doesn't show that they're right.", "quantities": [{"quantity": "the mean surface energy of its two faces, in J/m²", "methods_and_checks": ["Single points, in VASP unless another code is named, on r²SCAN+rVV10 structures that the learned potential PET-MAD searched, at 0 K with static nuclei. One-shot HSE06 is HSE06's energy and levels on r²SCAN+rVV10's orbitals, without self-consistency. r²SCAN+rVV10's bare surface energies, as means over Wulff shapes, against 17 measured on oxides, nearly all by calorimetry on powders: 28% off on average (our mark is 25%), and 7 are too large in size; the changes between them are 79% off (mark 50%), and 37 of 49 go the right way. This missed our marks. The measurements disagree too: monoclinic ZrO2 has 3.45 J/m² by its heat of solution (Radha et al., 2009), and 1.93 by that of adsorbing water (Drazin and Castro, 2015). r²SCAN+rVV10's shifts of the outer atoms, against 18 from diffraction on TiO2, Al2O3, MgO and ZnO: 64% off on average (our mark is 40%), and 12 are too large in size; 16 of 18 have the right sign. This missed our marks. A search with twice the effort, from another seed, found a lower form, by over 0.02 J/m², in 0 of 40 bare films that keep their phase. The largest gain was 0.00 J/m², or 0% of their mean surface energy. The records give the forms so found, but a film with no such start may have missed as much."], "members": [{"member": "HfO2", "r²SCAN+rVV10": 1.899, "r²SCAN": 1.661, "PBEsol": 1.529, "LDA": 1.718, "one-shot HSE06": 1.51}, {"member": "ZrO2", "r²SCAN+rVV10": 1.71, "r²SCAN": 1.49, "PBEsol": 1.371, "LDA": 1.561, "one-shot HSE06": 1.371}, {"member": "Hf0.5Zr0.5O2", "r²SCAN+rVV10": 1.802, "r²SCAN": 1.574, "PBEsol": 1.449, "LDA": 1.637, "one-shot HSE06": 1.441}], "agreement": {"margin": 0.02, "all methods": {"on_each_member's_sign": {"agree": 3, "disagree": 0}, "on_each_pair's_order": {"agree": 3, "disagree": 0}}, "r²SCAN against r²SCAN+rVV10": {"on_each_member's_sign": {"agree": 3, "disagree": 0}, "on_each_pair's_order": {"agree": 3, "disagree": 0}, "mean_difference": -0.229, "mean_absolute_difference_as_percent_of_the_mean_size": 12.7, "mean_absolute_difference_in_changes_between_members_as_percent_of_their_mean_size": 9.5}, "PBEsol against r²SCAN+rVV10": {"on_each_member's_sign": {"agree": 3, "disagree": 0}, "on_each_pair's_order": {"agree": 3, "disagree": 0}, "mean_difference": -0.354, "mean_absolute_difference_as_percent_of_the_mean_size": 19.6, "mean_absolute_difference_in_changes_between_members_as_percent_of_their_mean_size": 16.4}, "LDA against r²SCAN+rVV10": {"on_each_member's_sign": {"agree": 3, "disagree": 0}, "on_each_pair's_order": {"agree": 3, "disagree": 0}, "mean_difference": -0.165, "mean_absolute_difference_as_percent_of_the_mean_size": 9.1, "mean_absolute_difference_in_changes_between_members_as_percent_of_their_mean_size": 16.9}, "one-shot HSE06 against r²SCAN+rVV10": {"on_each_member's_sign": {"agree": 3, "disagree": 0}, "on_each_pair's_order": {"agree": 3, "disagree": 0}, "mean_difference": -0.363, "mean_absolute_difference_as_percent_of_the_mean_size": 20.1, "mean_absolute_difference_in_changes_between_members_as_percent_of_their_mean_size": 26.5}}}, {"quantity": "the film's energy over the compound's usual crystal, in meV per cation", "methods_and_checks": ["Single points, in VASP unless another code is named, on r²SCAN+rVV10 structures that the learned potential PET-MAD searched, at 0 K with static nuclei. One-shot HSE06 is HSE06's energy and levels on r²SCAN+rVV10's orbitals, without self-consistency. r²SCAN+rVV10's bare surface energies, as means over Wulff shapes, against 17 measured on oxides, nearly all by calorimetry on powders: 28% off on average (our mark is 25%), and 7 are too large in size; the changes between them are 79% off (mark 50%), and 37 of 49 go the right way. This missed our marks. The measurements disagree too: monoclinic ZrO2 has 3.45 J/m² by its heat of solution (Radha et al., 2009), and 1.93 by that of adsorbing water (Drazin and Castro, 2015). r²SCAN+rVV10's shifts of the outer atoms, against 18 from diffraction on TiO2, Al2O3, MgO and ZnO: 64% off on average (our mark is 40%), and 12 are too large in size; 16 of 18 have the right sign. This missed our marks. A search with twice the effort, from another seed, found a lower form, by over 0.02 J/m², in 0 of 40 bare films that keep their phase. The largest gain was 0.00 J/m², or 0% of their mean surface energy. The records give the forms so found, but a film with no such start may have missed as much."], "members": [{"member": "HfO2", "r²SCAN+rVV10": 561.2, "r²SCAN": 490.9, "PBEsol": 451.6, "LDA": 507.6, "one-shot HSE06": 446.1}, {"member": "ZrO2", "r²SCAN+rVV10": 514.1, "r²SCAN": 448.1, "PBEsol": 412.1, "LDA": 469.4, "one-shot HSE06": 412.2}, {"member": "Hf0.5Zr0.5O2", "r²SCAN+rVV10": 537.6, "r²SCAN": 469.4, "PBEsol": 431.8, "LDA": 488.3, "one-shot HSE06": 429.7}], "agreement": {"margin": 3.0, "all methods": {"on_each_member's_sign": {"agree": 3, "disagree": 0}, "on_each_pair's_order": {"agree": 3, "disagree": 0}}, "r²SCAN against r²SCAN+rVV10": {"on_each_member's_sign": {"agree": 3, "disagree": 0}, "on_each_pair's_order": {"agree": 3, "disagree": 0}, "mean_difference": -68.2, "mean_absolute_difference_as_percent_of_the_mean_size": 12.7, "mean_absolute_difference_in_changes_between_members_as_percent_of_their_mean_size": 9.1}, "PBEsol against r²SCAN+rVV10": {"on_each_member's_sign": {"agree": 3, "disagree": 0}, "on_each_pair's_order": {"agree": 3, "disagree": 0}, "mean_difference": -106.0, "mean_absolute_difference_as_percent_of_the_mean_size": 19.7, "mean_absolute_difference_in_changes_between_members_as_percent_of_their_mean_size": 16.1}, "LDA against r²SCAN+rVV10": {"on_each_member's_sign": {"agree": 3, "disagree": 0}, "on_each_pair's_order": {"agree": 3, "disagree": 0}, "mean_difference": -49.2, "mean_absolute_difference_as_percent_of_the_mean_size": 9.2, "mean_absolute_difference_in_changes_between_members_as_percent_of_their_mean_size": 18.9}, "one-shot HSE06 against r²SCAN+rVV10": {"on_each_member's_sign": {"agree": 3, "disagree": 0}, "on_each_pair's_order": {"agree": 3, "disagree": 0}, "mean_difference": -108.0, "mean_absolute_difference_as_percent_of_the_mean_size": 20.1, "mean_absolute_difference_in_changes_between_members_as_percent_of_their_mean_size": 28.0}}}, {"quantity": "the film's gap, in eV", "methods_and_checks": ["Single points, in VASP unless another code is named, on r²SCAN+rVV10 structures that the learned potential PET-MAD searched, at 0 K with static nuclei. One-shot HSE06 is HSE06's energy and levels on r²SCAN+rVV10's orbitals, without self-consistency. The crystals' ionisation energies in HSE06, one-shot or self-consistent, against 9 from photoemission on oxides and GaN: 7% off on average (our mark is 10%), and 3 are too large in size; the changes between them are 71% off (mark 50%), and 24 of 27 go the right way. This missed our marks. A search with twice the effort, from another seed, found a lower form, by over 0.02 J/m², in 0 of 40 bare films that keep their phase. The largest gain was 0.00 J/m², or 0% of their mean surface energy. The records give the forms so found, but a film with no such start may have missed as much. One-shot gaps are wider than self-consistent ones by 10% in TiO2, 32% in CeO2, and within 5% of them in our other compounds that had both."], "members": [{"member": "HfO2", "r²SCAN+rVV10": 4.31, "one-shot HSE06": 5.32}, {"member": "ZrO2", "r²SCAN+rVV10": 4.19, "one-shot HSE06": 5.33}, {"member": "Hf0.5Zr0.5O2", "r²SCAN+rVV10": 4.13, "one-shot HSE06": 5.23}], "agreement": {"margin": 0.05, "one-shot HSE06 against r²SCAN+rVV10": {"on_each_member's_sign": {"agree": 3, "disagree": 0}, "on_each_pair's_order": {"agree": 2, "disagree": 0, "too_close_to_tell": 1}, "mean_difference": 1.08, "mean_absolute_difference_as_percent_of_the_mean_size": 25.7, "mean_absolute_difference_in_changes_between_members_as_percent_of_their_mean_size": 72.2}}}, {"quantity": "the crystal's ionisation energy through the film's faces, as their mean, in eV", "methods_and_checks": ["Single points, in VASP unless another code is named, on r²SCAN+rVV10 structures that the learned potential PET-MAD searched, at 0 K with static nuclei. One-shot HSE06 is HSE06's energy and levels on r²SCAN+rVV10's orbitals, without self-consistency. The crystals' ionisation energies in HSE06, one-shot or self-consistent, against 9 from photoemission on oxides and GaN: 7% off on average (our mark is 10%), and 3 are too large in size; the changes between them are 71% off (mark 50%), and 24 of 27 go the right way. This missed our marks. A search with twice the effort, from another seed, found a lower form, by over 0.02 J/m², in 0 of 40 bare films that keep their phase. The largest gain was 0.00 J/m², or 0% of their mean surface energy. The records give the forms so found, but a film with no such start may have missed as much. One-shot gaps are wider than self-consistent ones by 10% in TiO2, 32% in CeO2, and within 5% of them in our other compounds that had both."], "members": [{"member": "HfO2", "r²SCAN+rVV10": 6.19, "one-shot HSE06": 6.93}, {"member": "ZrO2", "r²SCAN+rVV10": 6.08, "one-shot HSE06": 6.81}, {"member": "Hf0.5Zr0.5O2", "r²SCAN+rVV10": 6.13, "one-shot HSE06": 6.87}], "agreement": {"margin": 0.05, "one-shot HSE06 against r²SCAN+rVV10": {"on_each_member's_sign": {"agree": 3, "disagree": 0}, "on_each_pair's_order": {"agree": 2, "disagree": 0, "too_close_to_tell": 1}, "mean_difference": 0.737, "mean_absolute_difference_as_percent_of_the_mean_size": 12.0, "mean_absolute_difference_in_changes_between_members_as_percent_of_their_mean_size": 9.1}}}, {"quantity": "the mean surface stress, in N/m", "methods_and_checks": ["Single points, in VASP unless another code is named, on r²SCAN+rVV10 structures that the learned potential PET-MAD searched, at 0 K with static nuclei. One-shot HSE06 is HSE06's energy and levels on r²SCAN+rVV10's orbitals, without self-consistency. It hasn't been checked against measurements. A search with twice the effort, from another seed, found a lower form, by over 0.02 J/m², in 0 of 40 bare films that keep their phase. The largest gain was 0.00 J/m², or 0% of their mean surface energy. The records give the forms so found, but a film with no such start may have missed as much."], "members": [{"member": "HfO2", "r²SCAN+rVV10": -0.38}, {"member": "ZrO2", "r²SCAN+rVV10": -0.54}, {"member": "Hf0.5Zr0.5O2", "r²SCAN+rVV10": -0.48}]}]}